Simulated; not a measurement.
{"formula": "PdS", "space_group": "P4_2/mmc", "property": "Bader charges", "method": {"name": "r²SCAN, with Bader's analysis of the density", "program": "our DFT code", "known_error": "In our tests on over 100 crystals, our DFT code's and VASP's mean charges of an element differed by 0.01 e in the median, and by about 0.3 e at most, in perchlorates, where our DFT code's match a calculation with all the electrons."}, "notes": ["A Bader charge is not an oxidation state: in a salt it's usually smaller, and in an alloy it also counts how the atoms share the space.", "Our own script averages the atoms' charges, and gives any maximum of the density on a bond between two like atoms of a non-metal or metalloid to those atoms.", "Electrons between the atoms, as in an electride, count as an atom's unless the density has a maximum there."], "caution": "The crystal's structure or ground state is in some doubt; see the notes after the results.", "structure": {"cell": {"a": 3.498, "c": 6.164}, "sites": [["Pd", "2c", 0, 0.5, 0], ["S", "2e", 0, 0, 0.25]], "relaxed_in": "r²SCAN", "starting_structure": "a calculated one from the Open Quantum Materials Database"}, "values": {"mean_charges_e": {"Pd": 0.4, "S": -0.4}, "mean_basin_volumes_Å3": {"Pd": 18.7, "S": 19.0}}, "ground_state": {"method": "r²SCAN", "program": "our DFT code", "energy_above_hull_meV_per_atom": 8, "magnetic_order": "none"}, "notes_on_the_results": {"notes": ["The remaining notes are on the crystal's structure and ground state.", "The crystal's relaxation began in space group C2/c with 4 atoms in the primitive cell, and ended within 0.03 Å of the higher symmetry of space group P4_2/mmc.", "The crystal lies 8 meV per atom above another structure of this formula, a measured one (COD 9013399) in space group P4_2/m.", "The ground state's bands, in r²SCAN, touch or overlap only slightly, and that functional can close a real gap."]}, "run_times": {"this_property": ["Our DFT code, r²SCAN single point with Bader charges (4 atoms, 2,800 k-points): 10 s on 16 vCPUs (AMD EPYC)."]}}